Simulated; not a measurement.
{"formula": "ZnWO4", "space_group": "P2/c", "property": "point defect", "of": {"defect": "Nb on W's site"}, "method": {"name": "DD-RSH-CAM supercell at one k-point, with the atoms held where r²SCAN left them after a search in PBEsol, and corrected for its size", "program": "VASP 6.6.1, with our DFT code for the band gap and the permittivities, and pydefect 0.10.1 for the correction", "known_error": "Four deep acceptors' levels were 0.4 to 1.2 eV deeper than measured."}, "notes": ["Charges from +3 to −1 were calculated, in a supercell of 96 atoms whose images lie 11.0 Å apart. There, at one mean-value k-point, away from Γ, VASP relaxed 14 defect structures with PBEsol, and then, with r²SCAN, the best at each charge that the defect held. A relaxation stops, often at its first step in the second functional, once it is predicted to gain under 4 meV more in the first or 8 meV in the second, and that gain is counted. One that runs out of steps may have up to 50 meV left. The size correction (after Kumagai and Oba) uses a static permittivity of 14 to 22 by axis.", "Where Nb has a partly filled d or f shell, its levels are less sure, since its structures and spins are r²SCAN's, and a hybrid too can misplace such a shell.", "This Nb has no valence electron left to give once the defect's charge is −1, so at +3 the further holes are on the host's atoms, some of which may have formed a new bond. Only the nearest neighbours are listed, so longer bonds may be left out.", "The remaining notes are on the crystal's structure and ground state.", "In a wide-gap oxide of Ti, V, Nb, Ta, Mo or W, the gap in r²SCAN is typically 0 to 15% below the measured edge of absorption, by our tests."], "caution": "Some of these results are doubtful; see the notes after them.", "values": {"host_band_gap_eV": 5.48, "stable_charges": [3, 0, -1], "transition_levels": [{"charges": "+3/0", "above_valence_band_eV": 1.35, "below_conduction_band_eV": 4.14}, {"charges": "0/-1", "above_valence_band_eV": 1.75, "below_conduction_band_eV": 3.74}]}, "structure": {"cell": {"a": 4.675, "b": 5.725, "c": 4.912, "beta": 90.56}, "sites": [["Zn", "2e", 0, 0.1795, 0.25], ["W", "2f", 0.5, 0.683, 0.25], ["O", "4g", 0.2438, 0.124, 0.5969], ["O", "4g", 0.2832, 0.394, 0.0635]], "relaxed_in": "r²SCAN", "starting_structure": "a measured one from the Crystallography Open Database"}, "ground_state": {"method": "r²SCAN", "program": "our DFT code", "energy_above_hull_meV_per_atom": 0, "magnetic_order": "none"}, "notes_on_the_results": {"notes": ["VASP then ran DD-RSH-CAM on six of the defect's structures and on the perfect cell, with the atoms held. Those are the states that were stable in r²SCAN or might become so, and the hybrid hasn't tested any other charge. The valence-band top is the perfect cell's highest level, moved by r²SCAN's step from its k-point to the true top, and the gap of 5.5 eV is DD-RSH-CAM's by our DFT code. These values leave out spin–orbit coupling, which hardly changes the ground state's gap. DD-RSH-CAM's share of exact exchange falls from 100% at short range to 20% at long range, which is the inverse of the crystal's electronic permittivity, and is half way between at 0.3 Å. Where a band edge is made of d levels whose shell isn't full, DD-RSH-CAM's gap can be far too wide: by 1 to 3 eV in the monoxides from MnO to NiO (Liu et al., 2020, J. Phys.: Condens. Matter 32, 015502). In our tests it is 0.7 eV too wide in TiO₂, whose shell is empty, and in LiCoO₂, whose cobalt has no moment, it is 6.5 eV where HSE06 gives 4.2.", "As the Fermi level rises through the gap, the defect's charge goes from +3 to 0, then −1. (+3/0) lies 1.35 eV above the valence-band top and 4.14 eV below the conduction-band bottom. It takes more than one electron at once (negative U), and there the charge +2 lies 0.12 eV higher and +1 lies 0.61 eV higher. (0/−1) lies 1.75 eV above the valence-band top and 3.74 eV below the conduction-band bottom.", "Counting from the valence-band top, the study from r²SCAN's energies, in HSE06's gap of 4.4 eV, has (+3/0) unsettled at 0.64 eV; (0/−1) at 0.86 eV. That puts (0/−1) 3.53 eV below HSE06's conduction-band bottom. That study's energy at a charge of 0 isn't plain r²SCAN's, whose self-interaction tends to spread a carrier. The trapped hole's energy is taken from its orbital, as calculated in the same structure without that carrier.", "At a charge of −1, it has 6 O at 1.86 to 2.23 Å, where W had 6 O at 1.79 to 2.14 Å. At a charge of 0, with one unpaired electron and 73% of the atoms' spin on one O, it has 6 O at 1.85 to 2.23 Å, where W had 6 O at 1.79 to 2.14 Å. At a charge of +3, it has 6 O at 1.88 to 2.27 Å, where W had 6 O at 1.79 to 2.14 Å, and lies 0.5 Å off the site, and one O atom has moved 1.7 Å off its site.", "At a charge of +2, DD-RSH-CAM leaves a force of 2.6 eV/Å, net of any in the perfect cell, on an atom of a localised state that misses being stable by 0.12 eV, so that state might gain up to some tenths of an eV by relaxing. With self-interaction taken out, the study in r²SCAN traps a hole 0.86 eV from the valence-band top, at a charge of 0. Methods can differ by half an eV or more on such a carrier, even on one structure.", "The remaining notes are on the crystal's structure and ground state.", "Learned potentials relaxed some other structures of this formula and put them higher, and DFT didn't calculate them, so one may still be lower."]}, "run_times": {"this_property": ["Our DFT code, r²SCAN DFPT permittivity and Born charges with their ground state (12 atoms, 72 k-points, further k-points of its own for the field's response): 13 s on 4 vCPUs (Intel Xeon 6975P-C).", "Our DFT code, RPA@r²SCAN dielectric matrix at one q-point with its ground state (12 atoms, 4 k-points, 1,180 empty bands, 150 eV screening cutoff): 11 s on 16 vCPUs (AMD EPYC).", "Our DFT code, DD-RSH-CAM single point (12 atoms, 48 k-points): 24 s on 16 vCPUs (AMD EPYC).", "Our DFT code, DD-RSH-CAM's screened stand-in single point with band energies (12 atoms, 48 k-points, bands at 5 k-points): 52 s on 16 vCPUs (AMD EPYC).", "Our DFT code, r²SCAN single point (12 atoms, 72 k-points): 9 s on 4 vCPUs (Intel Xeon Platinum 8259CL).", "Our DFT code, HSE06 single point with band energies (12 atoms, 48 k-points, bands at 5 k-points): 36 s on 16 vCPUs (AMD EPYC).", "Our DFT code, r²SCAN single point with band energies (12 atoms, 160 k-points, bands at 4 k-points): 10 s on 4 vCPUs (Intel Xeon 6975P-C).", "Our DFT code, r²SCAN DFPT Γ-point phonons, permittivity and Born charges with their ground state (12 atoms, 72 k-points, further k-points of its own for the field's response): 55 s on 4 vCPUs (Intel Xeon 6975P-C).", "pydefect, finite-size charge corrections, 27 runs: 2 to 4 s each on 4 vCPUs, summing to 74 s.", "Its runs, timed or not, include those on the perfect crystal, and the semilocal search for the defect's structures."]}}